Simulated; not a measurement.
{"formula": "Sc4Co3In", "space_group": "P4/mmm", "property": "electric field gradients and quadrupole couplings", "method": {"name": "r²SCAN", "program": "dft", "known_error": "In our tests on 74 crystals, none a known magnet or with a U, 83 quadrupole couplings lay typically 10% from the measured ones, but small ones can be far off, and in four salts with nearly degenerate d orbitals Fe's Mössbauer splittings were mostly 1.6 to 3 times too large."}, "notes": ["The gradients are for atoms at rest. Vzz is the tensor's principal value of largest size. A coupling is the size of eQVzz/h, for the isotope's tabulated quadrupole moment Q (Stone, IAEA, INDC(NDS)-0833, 2021). A site's number counts its element's sites in the structure's order.", "Spin–orbit coupling is left out, which can move the gradients at and beside In. In our tests it moved some heavy elements' by next to nothing, and Bi's in Bi₂Se₃ by over half.", "The gradients are those of the magnetic state, whose order, uneven filling of the orbitals or slight distortion can give a site a gradient or an asymmetry that the structure's symmetry forbids. Where it makes a site's atoms differ, the largest is given. An NQR line leaves out the hyperfine field of that order, which would split it.", "The remaining notes are on the crystal's structure and ground state.", "r²SCAN puts the magnetic metals Cr, Fe and Co too low in energy beside many of their compounds, so one that has been made can seem unstable, most of all where that element is among its competing phases.", "r²SCAN can give a metal moments that are too large, or that the real one lacks, and can choose the wrong order."], "caution": "Some of these results are doubtful; see the notes after them.", "values": {"sites": {"Sc1": {"Vzz_1e21_V_per_m2": -0.17, "asymmetry": 0.0, "isotope": "45Sc", "quadrupole_coupling_size_MHz": 0.929, "highest_NQR_line_MHz": 0.199}, "Sc2": {"Vzz_1e21_V_per_m2": 1.28, "asymmetry": 0.0, "isotope": "45Sc", "quadrupole_coupling_size_MHz": 6.79, "highest_NQR_line_MHz": 1.46}, "Co1": {"Vzz_1e21_V_per_m2": null}, "Co2": {"Vzz_1e21_V_per_m2": 1.72, "asymmetry": 0.0, "isotope": "59Co", "quadrupole_coupling_size_MHz": 17.5, "highest_NQR_line_MHz": 3.75}, "In": {"Vzz_1e21_V_per_m2": -7.79, "asymmetry": 0.0, "Vzz_axis": "along c", "isotope": "115In", "quadrupole_coupling_size_MHz": 145, "highest_NQR_line_MHz": 24.2}}}, "structure": {"cell": {"a": 3.199, "c": 13.564}, "sites": [["Sc", "2g", 0, 0, 0.1147], ["Sc", "2g", 0, 0, 0.3414], ["Co", "1c", 0.5, 0.5, 0], ["Co", "2h", 0.5, 0.5, 0.2353], ["In", "1d", 0.5, 0.5, 0.5]], "relaxed_in": "r²SCAN", "starting_structure": "a guess, made by putting other elements into another crystal's structure, and relaxing or resizing it with learned potentials"}, "ground_state": {"method": "r²SCAN", "program": "dft", "energy_above_hull_meV_per_atom": 1, "magnetic_order": "ferromagnetic"}, "notes_on_the_results": {"notes": ["In 10²¹ V/m², Vzz comes out as −0.02 (asymmetry 0.00) at Co1. That isn't given as a value, since it changes much with the k-points.", "By Löwdin's projections, In's p orbital along the axis of Vzz holds 1.04 electrons, and the two across it 0.79 each on average. These counts move charge from anions to cations, so they compare only between sites with like neighbours, and to about 0.03 electron. In our tests such counts followed large changes of a gradient, but not always those of about 10%.", "At Sc1, Sc2 and Co2, a coarser mesh of k-points may change the gradient by up to a quarter, or by 0.04 × 10²¹ V/m² where it is small."]}, "run_times": {"this_property": ["r²SCAN single point with electric field gradients, 2 runs (8 atoms, spin-polarised): 41 s (1,350 k-points) and 61 s (2,704 k-points) on 16 vCPUs (AMD EPYC).", "r²SCAN single point (8 atoms, 676 k-points, spin-polarised): 69 s on 4 vCPUs (AMD EPYC).", "Together these used 32 vCPU-minutes."]}}